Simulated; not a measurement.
{"defect": "Al in place of N", "stack": "amorphous HfO₂ between TiN(111) electrodes with 5.2 more O per nm²", "series": ["The electrode's outermost N site at interface 1, in a stack of amorphous HfO₂ between TiN(111) electrodes with 5.2 more O per nm², by what takes it", "Al in place of N, in a stack of amorphous HfO₂ between TiN(111) electrodes with 5.2 more O per nm², by its depth"], "model": "The clean cell has 276 atoms and an area of 116 Å², with sides of 10.8 and 10.8 Å. It repeats the electrode and the oxide with no vacuum, so it's a shorted capacitor with two interfaces, whose outer planes of metal are 18.9 Å apart. The electrode is 7 atomic planes of rock-salt TiN(111), ending in Ti. It has r²SCAN's lattice. The oxide has 6 O atoms beyond its formula for each interface. So thin a glass lies partly in layers along the electrodes. The Ti-ended electrode has taken more than the further oxygen, and has left three or four neutral O vacancies through the film, so this oxide is reduced, and most of its inner sites lie near one. The learned potential PET-MAD melted the oxide and cooled it over 19 ps to its bulk's density, with springs that kept the electrode whole and the layers from mixing. r²SCAN took one such stack, tried 56 local disturbances on it (none of the last round lowered it by over 0.06 eV), and relaxed its atoms and period. It is one model, and a real interface has many structures. A barrier comes from a straight line through the oxide's inner potentials, extended towards the metal, though in a glass they can bend. ", "method": "Plane-wave PAW DFT, with waves that fade out about a cutoff of 510 eV and end at 561, a shifted 2×2×1 k-mesh and 0.2 eV of Gaussian smearing, extrapolated to none. The meta-GGA r²SCAN relaxed all the atoms. The screened hybrid HSE06, the meta-GGA LAK and the GGA PBEsol are single points on its structures. Each functional's last run had a search for lower electronic states, and a free spin unless a note says otherwise. A hybrid gives the oxide the widest gap of these, and is the least suited to the metal. The learned potential PET-MAD relaxed 21 starts at this site. r²SCAN relaxed 2 of the resulting forms. Before r²SCAN's lowest form was chosen, another learned potential relaxed 64 distortions of the best so far, and r²SCAN relaxed 1 of the new forms that it gave. The lattice is the clean stack's. Every formation energy includes r²SCAN's step to a 4×4×1 mesh, which is −0.10 eV. The oxide's band edges are its bulk's in the same functional, lined up by the potential at its inner atoms. A glass's lie in the tails of its bands. The cell is neutral, so any charge on the defect comes from the electrodes, whose Fermi level sets it. Every value is for this cell's 8.6 × 10¹³ defects per cm², with no correction to a lone defect. Inside the oxide that density favours smaller charges, lowers a positive defect's levels and raises a negative one's. No value has vibrations or temperature.", "known_errors": "Against 10 measured barriers for electrons, in stacks with stoichiometric interfaces, HSE06 was 1.34 eV off on average (42% of their size), mostly too low. That failed our check, as it did no better between like cases than predicting no change. Against 8 measured barriers for electrons, in stacks with oxidised interfaces, HSE06 was 0.80 eV off on average (25% of their size), mostly too low. That failed our check, as it did no better between like cases than predicting no change. A defect's shift of the barrier had the measured sign in 9 of 9 cases in HSE06, as a median over sites, though 7 of those medians were under 0.1 eV. No formation energy or size of a shift was checked. Where this model's barriers differ from a real gate's, a defect inside the oxide can take another charge there, and its energy differs by about its charge times that. In r²SCAN, doubling the cell's area (at one k-point) lowered the formation energies of charged defects inside the oxide by 0.07 to 0.21 eV in HfO₂ (four cases, averaging 3.5% of their mean size) and by 0.4 to 0.5 eV in SiO₂ (three, 23%). It moved two in amorphous Al₂O₃ by −0.1 and +0.7 eV, the second of which had rebuilt the small cell's glass, and two at an interface by up to 0.06 eV. A harder search, from other random starts, agreed within 0.02 eV in 22 of 23 sampled cases, and lowered one O vacancy in a glass by 1.4 eV (23%). Both used only PET-MAD. Further starts from another learned potential lowered 5 of 50 cases by over 0.1 eV, by a median of 0.4 eV (19%) and up to 4.8, and the method says whether this case had those. No search annealed, so a lower form can still be missed, above all in a glass.", "notes": ["In r²SCAN N83 has left its own site and taken the N's, so the values include that move.", "In r²SCAN the bonding also changed over 5 Å from the defect (17 bonds), which is particular to this model, and the bands' shifts include that dipole. Atoms there moved by up to 1.7 Å, so in another cell the energy could differ by half an eV or more.", "In PBEsol the oxide's inner atoms hold a little charge at the Fermi level, in the tails of the electrode's states or in states of their own.", "The clean oxide has filled states of its own in its gap, 0.7 and 1.3 eV under the Fermi level in r²SCAN.", "With a free spin HSE06 makes a false magnet of this electrode (0.12 μB on its average atom), so its values here have no spin."], "conventions": "A formation energy exchanges atoms with fcc Al and N₂ molecules. A solid element has its r²SCAN structure and no spin, and a hybrid's energy for a metal is a doubtful zero. Edges and peaks count from the Fermi level, and the near atoms' places from the defect, with z rising through the oxide from interface 1 to 2. The barrier runs from the Fermi level to the oxide's conduction edge. The bands' shift fades towards a far electrode because the two are shorted. The barrier's shift follows that of the bands back to the nearer interface, and a positive one raises the electrode's effective work function.", "the_site_in_the_clean_stack_in_r²SCAN": [{"atom": "N79", "bonds_angstrom": ["Ti 2.04", "Ti 2.05", "Ti 2.06", "Ti 2.08", "Ti 2.08", "Ti 2.10"], "bader_charge": -1.89}], "electron_barrier_of_the_clean_interface_eV": {"HSE06": 0.58, "LAK": 0.39, "r²SCAN": 0.41, "PBEsol": 0.34}, "agreement_of_the_functionals": {"formation_energy": "the same sign in all, with a spread of 0.55 eV, or 10% of its mean size", "shift_of_the_barrier": "the same sign in all, with a spread of 0.13 eV, or 35% of its mean size"}, "relaxed_structure": {"r²SCAN": {"bonds_angstrom": {"Al277": {"N83": 1.94, "N80": 2.0, "Ti96": 2.76, "Ti100": 2.88, "Hf252": 2.94}}, "new_bonds_between_host_atoms_angstrom": {"Ti62–N83": 2.17, "Ti63–N83": 2.2, "N83–Ti92": 2.09, "N83–Ti95": 2.13, "Ti96–O158": 2.26, "Ti96–O216": 2.44, "Ti96–O240": 2.08, "O109–Hf178": 2.17, "Hf114–O265": 2.12, "Hf114–O266": 2.18, "Hf123–O210": 2.59, "O125–Hf165": 2.68, "Hf126–O179": 2.25, "Hf126–O216": 2.17, "Hf138–O235": 2.24, "O140–Hf167": 2.4, "Hf141–O157": 2.3, "O142–Hf194": 2.23, "O166–Hf252": 2.17, "Hf171–O172": 2.09, "Hf212–O268": 2.22, "O220–Hf246": 2.2, "Hf230–O270": 2.13}, "broken_bonds_angstrom": {"Ti67–N83": 3.71, "Ti70–N83": 4.72, "N80–Ti96": 3.52, "N83–Ti96": 4.1, "N83–Ti99": 3.54, "N83–Ti100": 4.57, "Ti93–O220": 3.12, "Ti96–O177": 3.46, "Hf108–O220": 3.75, "Hf108–O265": 3.95, "O109–Hf167": 3.16, "Hf114–O234": 2.94, "O125–Hf167": 3.3, "Hf126–O211": 3.41, "Hf126–O253": 3.35, "Hf132–O269": 3.29, "Hf141–O142": 3.33, "O160–Hf194": 3.22, "O161–Hf224": 2.9, "O172–Hf246": 3.21, "O180–Hf230": 3.01, "O186–Hf212": 3.0, "Hf212–O270": 3.41, "O240–Hf252": 3.55}, "largest_move_of_a_host_atom_angstrom": {"within 5 Å": 2.78, "beyond": 1.71}, "near_atoms_angstrom": {"Al277": [0.0, 0.0, 0.0], "N83": [-1.22, -1.24, -0.86], "N80": [-0.47, 1.65, -1.03], "O177": [0.43, -2.07, 1.57], "Ti96": [-0.63, 1.1, 2.45], "Ti67": [1.19, 1.25, -2.19], "Ti63": [-1.72, 0.46, -2.17], "O265": [1.49, 1.53, 1.82], "Ti97": [0.77, 2.72, 0.23], "Ti66": [0.32, -1.77, -2.2], "Ti100": [2.8, 0.65, 0.2], "Hf252": [1.54, -0.51, 2.45], "Ti92": [-2.89, -0.72, 0.28], "Ti93": [-2.11, 2.11, 0.19], "Ti99": [2.01, -2.22, 0.21], "Ti95": [-0.79, -3.04, 0.18], "O220": [-2.19, -0.08, 2.41]}}}, "other_minima_without_the_electronic_search": {"r²SCAN": [{"eV_higher": 0.31, "bonded_to": "three Ti and two N"}, {"eV_higher": 1.17, "bonded_to": "three Ti and two N"}]}, "electrons": {"HSE06": {"oxide_edges_nearest_the_defect_in_the_clean_stack_eV": {"valence": -4.97, "conduction": 0.58}, "bader_charges": {"Al277": 0.88, "N83": -2.13, "N80": -2.11, "Ti96": 1.17, "Ti100": 1.37, "Hf252": 2.07}, "their_changes_from_the_clean_stack": {"N83": -0.22, "N80": -0.15, "Ti96": -0.59, "Ti100": -0.42, "Hf252": -0.61}, "shift_of_the_oxide's_bands_eV_by_distance_from_that_interface": {"4 Å": 0.22, "7 Å": 0.32, "10 Å": 0.37, "12 Å": 0.28, "15 Å": 0.16}}, "LAK": {"oxide_edges_nearest_the_defect_in_the_clean_stack_eV": {"valence": -4.19, "conduction": 0.39}, "bader_charges": {"Al277": 0.74, "N83": -2.15, "N80": -2.15, "Ti96": 1.17, "Ti100": 1.4, "Hf252": 2.09}, "their_changes_from_the_clean_stack": {"N83": -0.21, "N80": -0.15, "Ti96": -0.61, "Ti100": -0.4, "Hf252": -0.6}, "spin_on_the_near_atoms_muB": 0.79, "shift_of_the_oxide's_bands_eV_by_distance_from_that_interface": {"4 Å": 0.17, "7 Å": 0.28, "10 Å": 0.32, "12 Å": 0.25, "15 Å": 0.13}}, "r²SCAN": {"oxide_edges_nearest_the_defect_in_the_clean_stack_eV": {"valence": -4.04, "conduction": 0.41}, "bader_charges": {"Al277": 0.84, "N83": -2.1, "N80": -2.08, "Ti96": 1.15, "Ti100": 1.35, "Hf252": 2.04}, "their_changes_from_the_clean_stack": {"N83": -0.23, "N80": -0.16, "Ti96": -0.58, "Ti100": -0.4, "Hf252": -0.59}, "spin_on_the_near_atoms_muB": 0.7, "shift_of_the_oxide's_bands_eV_by_distance_from_that_interface": {"4 Å": 0.16, "7 Å": 0.25, "10 Å": 0.3, "12 Å": 0.23, "15 Å": 0.12}}, "PBEsol": {"oxide_edges_nearest_the_defect_in_the_clean_stack_eV": {"valence": -3.56, "conduction": 0.34}, "bader_charges": {"Al277": 0.91, "N83": -2.0, "N80": -1.99, "Ti96": 1.13, "Ti100": 1.28, "Hf252": 1.94}, "their_changes_from_the_clean_stack": {"N83": -0.23, "N80": -0.18, "Ti96": -0.51, "Ti100": -0.38, "Hf252": -0.57}, "spin_on_the_near_atoms_muB": 0.0, "shift_of_the_oxide's_bands_eV_by_distance_from_that_interface": {"4 Å": 0.13, "7 Å": 0.19, "10 Å": 0.26, "12 Å": 0.19, "15 Å": 0.09}}}, "run_times": ["search of the defect's forms with the learned potential PET-MAD (276 atoms): 501 s on 16 vCPUs (AMD EPYC).", "relaxation with r²SCAN, 5 runs (276 atoms): 134 to 1,221 s each on 16 vCPUs (AMD EPYC).", "single point with r²SCAN, 4 runs (276 atoms): 274 to 1,508 s each on 32 vCPUs (AMD EPYC).", "relaxations with a learned potential, and not DFT (276 atoms): 9 s on one shared H100.", "relaxation with r²SCAN (276 atoms): 785 s on 32 vCPUs (AMD EPYC).", "single point with r²SCAN (276 atoms): 45 s on one H200.", "single point with HSE06, 3 runs (276 atoms): 90 to 1,919 s each on one H200.", "single point with LAK, 2 runs (276 atoms): 884 to 3,727 s each on 32 vCPUs (AMD EPYC, Intel Xeon).", "single point with PBEsol, 2 runs (276 atoms): 412 to 1,115 s each on 32 vCPUs (AMD EPYC)."]}